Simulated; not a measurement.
{"title": "Electromigration barriers: the Al vacancy on Al3Hf(001)", "crystal": {"formula": "Al3Hf", "structure": "D022", "space group": "I4/mmm (139)", "r²SCAN conventional cell's edges in Å, and its angles": [3.922, 3.922, 8.856, 90.0, 90.0, 90.0]}, "face": "A bare cut whose top atoms have shifted to the lowest form that was found within its own cell, 0.03 J/m² under the relaxed ideal cut in r²SCAN. The learned potentials PET-MAD and PET-OMat proposed such forms, and DFT relaxed their lowest few. Such a form can have a whole layer shifted, or two atoms exchanged. There was no search for a wider reconstruction or for segregation. It has Al outermost. The face was chosen before that search, among relaxed ideal cuts. Of this plane's 2 cuts this was the lowest in r²SCAN, at the exact composition. Those cuts are all between whole layers. A face with only part of its top layer wasn't among them, and can be lower.", "method": "Plane-wave PAW DFT, in a periodic slab of 80 atoms, 8.5 Å thick, with its lowest layers held, about 15 Å of vacuum and a dipole correction, at the perfect crystal's lattice at 0 K, with no spin–orbit coupling or zero-point energy. The learned potential PET-MAD proposed the starting structures, and gives none of the values. Structures and vibrations are r²SCAN's, without spin, with 0.25 eV of Gaussian smearing and k-points about 0.20 Å⁻¹ apart. Energies are single points on an interpolated mesh that is twice as fine, extrapolated from 0.15 eV of smearing to none, each with a search for lower electronic and magnetic states at 0.28 Å⁻¹. PBEsol and RPBE take those structures, scaled to their own volumes of the crystal. The smooth cutoff's middle is 360 eV in r²SCAN and 360 eV in the others.", "lab_check": "This method missed its lab check. The main method differed from 11 measured barriers of a metal's own adatom, on faces of Al, Cu, Ir, Rh and W, by 22% on average (9 too high), and gave no value for 1 more. Our limit for passing is 20%. Vacancies, formation energies and compounds' faces are unchecked.", "our_tests": "In r²SCAN, on pure metals, larger slabs moved 47 defects' easiest barriers on average by 5% of their mean size (0.29 eV at most, and 8 by over 10%), their formation energies by 10% (0.22 eV, and 22), and 39 activation energies by 4% (0.28 eV, and 7). Denser k-points moved barriers and activation energies by under 1% on average, and δD's prefactor by up to twofold. Compounds' faces weren't tested so. A search can miss a lower form or route. ", "about": "As this defect travels it carries 1 Al atom the other way. A migration barrier is the highest saddle of the lowest route found on which the defect advances without end, over the lowest form that has the same atoms, which needn't lie on that route. How much it carries depends on its number too, so the activation energy adds its formation energy, with atoms taken from or given to the bulk. That is an effective energy at 300 °C, with the chemical potentials that the bulk's single defects set at the exact composition. δD is its number per area in equilibrium, with its vibrations' entropy, times its diffusion coefficient and an atom's volume, on a terrace with no steps or thermal expansion. Neither δD nor the activation energy is given where it forms for under 0.15 eV in this slab, since a face with so cheap a defect wouldn't stay in this form. Rates are from classical harmonic transition-state theory, with the forms in equilibrium with each other, and are poor for barriers under about 0.15 eV. All methods use r²SCAN's vibrations of all the free atoms, in which any mode under 0.9 THz counts as that, but for a saddle's unstable one. Diffusion is that of a walk on the listed hops. A hop with no prefactor of its own takes that of r²SCAN's limiting one, and a form with no vibrations of its own takes the entropy of r²SCAN's lowest. The walk's count of parallel paths can be threefold off. The temperatures stand for a working chip, an accelerated test and the hottest step in making its wiring, at zero pressure. The current's force isn't calculated here. Lengths are in Å, volumes in Å³, charges in e and moments in μB. Bader charges are rough, and are left out where the program found their basins unstable.", "search": {"about": "The potential tried hops of near atoms of either element into an empty site, and of two in a chain where one alone fell back. The defect had to stay within about 5 Å across, with at most three further misplaced atoms or empty sites, and no deeper than 1.6 Å. It sought no saddle over 7 eV. r²SCAN screened the likely hops by single points, and refined the lowest routes by climbing-image elastic bands.", "on the potential": {"forms": 1, "elastic bands": 6}, "in r²SCAN": {"single points": 3, "relaxations": 1, "elastic bands": 1}}, "supercell": [[7.844, -7.844, 0.0], [7.844, 7.844, 0.0], [0.0, 0.0, 24.0]], "top layers of the clean face, in r²SCAN": {"Al": {"mean Bader charge": -0.07}}, "forms, with energies over each method's lowest": [{"form": 1, "energy, eV": {"r²SCAN": 0.0, "PBEsol": 0.0, "RPBE": 0.0}, "in r²SCAN": {"parts": [{"part": "Al vacancy", "site's depth under the top": 0.0, "neighbours": {"Al": "4 at 2.78, 2 at 2.81", "Hf": "2 at 2.91"}, "neighbours in the perfect cell": {"Al": "4 at 2.77, 2 at 2.86", "Hf": "2 at 2.91"}, "neighbours' mean Bader charges": {"Al": -0.14, "Hf": 0.66}}], "structure": {"elements, in order": "Al24Hf8Al39Hf8", "positions": [[7.844, -5.883, 6.5], [1.961, 0.0, 6.5], [0.0, 0.0, 8.714], [3.922, -1.961, 6.5], [5.883, -3.922, 6.5], [3.922, -3.922, 8.714], [3.922, 1.961, 6.5], [5.883, 0.0, 6.5], [3.922, 0.0, 8.714], [11.7659, -1.961, 6.5], [5.883, 3.922, 6.5], [3.922, 3.922, 8.714], [7.844, -1.961, 6.5], [9.805, -3.922, 6.5], [7.844, -3.922, 8.714], [7.844, 1.961, 6.5], [9.805, 0.0, 6.5], [7.844, 0.0, 8.714], [7.844, 5.883, 6.5], [9.805, 3.922, 6.5], [7.844, 3.922, 8.714], [11.7659, 1.961, 6.5], [13.7269, 0.0, 6.5], [11.7659, 0.0, 8.714], [1.961, 1.961, 8.714], [5.883, -1.961, 8.714], [5.883, 1.961, 8.714], [5.883, 5.883, 8.714], [9.805, -1.961, 8.714], [9.805, 1.961, 8.714], [1.961, -1.961, 8.714], [5.883, -5.883, 8.714], [1.956, 0.0017, 10.7872], [7.844, -5.883, 10.8005], [7.8439, -3.9362, 12.9736], [1.9439, -0.0268, 14.9664], [5.8879, -3.9237, 10.7872], [3.922, -1.961, 10.7784], [3.9094, -0.0101, 12.901], [3.9222, -1.9615, 14.9495], [5.9013, -3.8956, 14.9663], [5.8834, 0.0065, 10.7828], [3.919, 1.961, 10.7862], [3.9094, 3.9322, 12.9011], [3.843, 1.9613, 14.9792], [5.8692, -0.0022, 14.9843], [5.8833, 3.9156, 10.7829], [11.766, -1.9609, 10.7785], [11.7786, -0.0102, 12.9013], [11.7659, -1.9612, 14.9495], [5.8698, 3.9243, 14.9845], [9.8001, -3.9236, 10.7872], [7.844, -1.9637, 10.7804], [7.8439, 0.0067, 12.9231], [7.8438, -1.9988, 15.0389], [9.787, -3.8954, 14.9661], [9.8045, 0.0064, 10.7828], [7.844, 1.961, 10.7874], [7.8441, 3.9154, 12.9233], [7.8439, 1.9607, 14.9919], [9.8185, -0.0022, 14.9846], [9.8047, 3.9156, 10.7829], [7.844, 5.8856, 10.7806], [0.0001, 0.0142, 12.9742], [7.8441, 5.9215, 15.0395], [9.818, 3.924, 14.9847], [13.7321, 0.0016, 10.7872], [11.769, 1.9609, 10.7862], [3.9347, -3.9119, 12.9011], [11.845, 1.9615, 14.9792], [13.7444, -0.0266, 14.9666], [1.9563, 1.961, 12.8345], [5.8931, -1.9492, 12.8169], [5.8691, 1.9611, 12.8618], [5.8932, 5.8713, 12.8171], [9.7948, -1.9492, 12.817], [9.8189, 1.9609, 12.8617], [1.951, -1.9727, 12.8171], [5.8878, -5.8831, 12.8345]]}}}], "hops, with energies likewise": [{"hop": 1, "from form": 1, "to form": 1, "moves": ["Al goes 2.79 Å, from Al's site to Al's site"], "saddle, eV": {"r²SCAN": 0.45, "PBEsol": 0.42, "RPBE": 0.41}, "r²SCAN Vineyard prefactor from form 1, THz": 7.4}], "directions": {"in any direction": {"the hops in one period of r²SCAN's route, each in some orientation and sense": [1, 1], "limiting hop": {"r²SCAN": 1, "PBEsol": 1, "RPBE": 1}, "migration barrier, eV": {"r²SCAN": 0.45, "PBEsol": 0.42, "RPBE": 0.41, "spread": "0.05 eV, or 11% of their mean size"}, "activation energy, with its formation, eV": {"r²SCAN": 0.64, "PBEsol": 0.75, "RPBE": 0.65, "spread": "0.12 eV, or 17% of their mean size"}, "rates": {"r²SCAN unstable mode, i THz": 1.7, "r²SCAN Vineyard prefactor from form 1, in the fixed cell, THz": 7.4, "log10 of the passages over one such saddle each way, per second, over the number of defects in the lowest form": {"100 °C": {"r²SCAN": 6.8, "PBEsol": 7.1, "RPBE": 7.4, "spread": 0.6}, "300 °C": {"r²SCAN": 8.9, "PBEsol": 9.1, "RPBE": 9.3, "spread": 0.4}, "400 °C": {"r²SCAN": 9.5, "PBEsol": 9.7, "RPBE": 9.8, "spread": 0.3}}}, "log10 of the defect's own diffusion coefficient at 300 °C, in cm²/s": {"r²SCAN": -6.2, "PBEsol": -6.0, "RPBE": -5.8}, "log10 of δD, in cm³/s": {"100 °C": {"r²SCAN": -18.8, "PBEsol": -20.4, "RPBE": -18.9, "spread": 1.6}, "300 °C": {"r²SCAN": -15.8, "PBEsol": -16.9, "RPBE": -15.9, "spread": 1.1}, "400 °C": {"r²SCAN": -15.0, "PBEsol": -15.9, "RPBE": -15.1, "spread": 0.9}}, "limiting saddle, in r²SCAN": {"moving atoms": [{"element": "Al", "off the straight line": 0.41, "neighbours": {"Al": "1 at 2.59, 2 at 2.75", "Hf": "1 at 2.85"}, "Bader charge": 0.03}], "structure": {"elements, in order": "Al24Hf8Al39Hf8", "positions": [[7.844, -5.883, 6.5], [1.961, 0.0, 6.5], [0.0, 0.0, 8.714], [3.922, -1.961, 6.5], [5.883, -3.922, 6.5], [3.922, -3.922, 8.714], [3.922, 1.961, 6.5], [5.883, 0.0, 6.5], [3.922, 0.0, 8.714], [11.7659, -1.961, 6.5], [5.883, 3.922, 6.5], [3.922, 3.922, 8.714], [7.844, -1.961, 6.5], [9.805, -3.922, 6.5], [7.844, -3.922, 8.714], [7.844, 1.961, 6.5], [9.805, 0.0, 6.5], [7.844, 0.0, 8.714], [7.844, 5.883, 6.5], [9.805, 3.922, 6.5], [7.844, 3.922, 8.714], [11.7659, 1.961, 6.5], [13.7269, 0.0, 6.5], [11.7659, 0.0, 8.714], [1.961, 1.961, 8.714], [5.883, -1.961, 8.714], [5.883, 1.961, 8.714], [5.883, 5.883, 8.714], [9.805, -1.961, 8.714], [9.805, 1.961, 8.714], [1.961, -1.961, 8.714], [5.883, -5.883, 8.714], [1.9774, 0.0003, 10.7858], [7.8443, -5.8666, 10.7858], [7.8443, -3.9313, 12.9614], [0.6776, 0.6776, 15.0784], [5.8878, -3.9224, 10.7905], [3.9216, -1.9561, 10.7905], [3.9126, 0.0003, 12.9614], [3.9553, -1.9499, 14.953], [5.894, -3.8887, 14.953], [5.8794, 0.0051, 10.7859], [3.9176, 1.9585, 10.7957], [3.9087, 3.9087, 12.9219], [3.8799, 1.9145, 14.9898], [5.842, 0.0078, 15.0464], [5.877, 3.9138, 10.7822], [11.7578, -1.967, 10.7822], [11.7669, 0.002, 12.9037], [11.7535, -1.9749, 14.9831], [5.8691, 3.9095, 14.9831], [9.8025, -3.9263, 10.7957], [7.8491, -1.9646, 10.7859], [7.8507, 0.0067, 12.9396], [7.8518, -2.002, 15.0465], [9.7585, -3.964, 14.9898], [9.8049, 0.0054, 10.7891], [7.8494, 1.9609, 10.7891], [7.8459, 3.923, 12.9037], [7.8506, 1.9753, 14.9945], [9.8192, 0.0066, 14.9945], [9.8087, 3.924, 10.7936], [7.8449, 5.8593, 10.7692], [-0.034, -0.034, 12.6971], [7.8268, 5.8656, 14.9595], [9.8397, 3.9829, 14.9835], [13.7033, 0.0009, 10.7692], [11.768, 1.9647, 10.7936], [3.9433, -3.9007, 12.8923], [11.8269, 1.9958, 14.9835], [13.7096, -0.0172, 14.9595], [1.9407, 1.9407, 12.8563], [5.9022, -1.9418, 12.8172], [5.8868, 1.9567, 12.8476], [5.8645, 5.8645, 12.816], [9.8007, -1.9572, 12.8476], [9.8172, 1.9732, 12.878], [1.9499, -1.9385, 12.8534], [5.9054, -5.894, 12.8534]]}}}}, "for reference, copper's vacancy on (111), calculated alike": {"migration barrier, eV": {"r²SCAN": 0.74, "PBEsol": 0.75, "RPBE": 0.63}, "activation energy, with its formation, eV": {"r²SCAN": 1.61, "PBEsol": 1.68, "RPBE": 1.35}}, "run_times": ["r²SCAN relaxation of the crystal, and its stresses in each functional, in the DFT code (4 atoms): 100 s on 16 vCPUs (AMD EPYC).", "r²SCAN relaxation of the clean face in the DFT code (10 atoms): 7 s on 16 vCPUs (Intel Xeon 6975P-C).", "r²SCAN relaxation, 2 runs (79 to 80 atoms): 9 to 10 s each on one H100.", "r²SCAN single point, with a search for lower electronic states, in the DFT code (80 atoms): 536 s on 16 vCPUs (AMD EPYC 9755).", "PBEsol single point, with a search for lower electronic states, in the DFT code, 3 runs (79 to 80 atoms): 16 to 19 s each on one H100.", "RPBE single point, with a search for lower electronic states, in the DFT code, 3 runs (79 to 80 atoms): 14 to 25 s each on one H100.", "r²SCAN vibrations in the DFT code (80 atoms): 17 s on one H100.", "search for forms and paths on a learned potential, 2 runs (79 atoms): 163 to 263 s each on 16 vCPUs (AMD EPYC, Intel Xeon).", "r²SCAN single points on proposed structures in the DFT code (79 atoms): 17 s on one H100.", "r²SCAN climbing-image elastic band in the DFT code (79 atoms): 21 s on one H100.", "r²SCAN single point, with a search for lower electronic states, in the DFT code, 2 runs (79 atoms): 19 to 29 s each on one H100.", "r²SCAN vibrations, for some of the atoms, in the DFT code, 4 runs (79 atoms): 48 to 89 s each on one H100."]}